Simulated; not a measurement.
{"formula": "FeNi2Zn", "space_group": "Pmmm", "property": "orbital make-up of the electronic states", "method": {"name": "r²SCAN, with Löwdin's projections of the states", "program": "our DFT code", "known_error": "In our tests on 61 crystals, our DFT code and VASP agreed within 0.05 eV on a centre and 1 point on a share nine times in ten, but another choice of orbitals often changes a share by 10 to 60% of itself, and typically moves a centre by 0.1 eV, or by 0.3 for an early metal's d and 0.7 for a metal's p."}, "notes": ["Our DFT code projects the states on free atoms' orbitals, made orthogonal by Löwdin's method, and our own script averages over energy, so counts and shares are approximate.", "A shell's centre is the mean energy of the middle 80% of its filled states, over all its element's atoms, and its marks are the means around their 10% and 90% points. Its count includes its share of the bonds, so a formally empty shell has one too.", "In our tests against measurement (in arXiv:1505.05245 and arXiv:2007.11150), r²SCAN put the d states of Zn and Cd 1.6 to 3.2 eV too high.", "Energies are from the Fermi level, and states are counted down to −12 eV, or −17 for Zn 3d. A shell may have gaps between its marks, so its centre is a mean and needn't be a level. Weight in a distant band can pull a mark far out, and the centre too.", "Densities of states are of both spins, and are converged to about 5%, except beside narrow peaks and in dips. Those at the Fermi level are averaged over about 0.1 eV, so beside a steep edge they take in its tail.", "The rest of the states lies in shells that aren't named, such as most elements' outer s, or in no orbital, as between the atoms. Most metals' empty p shells aren't projected on, so their neighbours' counts and shares take in part of that weight.", "The remaining notes are on the crystal's structure and ground state.", "r²SCAN puts the magnetic metals Cr, Fe and Co too low in energy beside many of their compounds, so one that has been made can seem unstable, most of all where that element is among its competing phases.", "r²SCAN can give a metal moments that are too large, or that the real one lacks, and can choose the wrong order."], "caution": "The crystal's structure or ground state is in some doubt; see the notes after the results.", "values": {"filled_shells": {"Fe 3d": {"electrons_per_atom": 6.6, "centre_eV": -3.39, "lower_mark_eV": -5.1, "upper_mark_eV": -1.1}, "Ni 3d": {"electrons_per_atom": 8.9, "centre_eV": -2.26, "lower_mark_eV": -4.0, "upper_mark_eV": -1.1}, "Zn 3d": {"electrons_per_atom": 10.0, "centre_eV": -7.6, "lower_mark_eV": -8.0, "upper_mark_eV": -6.8}}, "states_at_the_fermi_level_per_eV_per_atom": 0.52, "mean_states_per_eV_per_atom_in_ranges_from_the_fermi_level": {"−1.5 to 0 eV": 0.97, "−0.3 to 0 eV": 0.53, "0 to 0.3 eV": 0.55, "0 to 1.5 eV": 0.7}, "shares_at_the_fermi_level_percent": {"Ni 3d": 42, "Fe 3d": 32, "Zn 3d": 1, "the rest": 25}, "states_at_the_fermi_level_per_eV_per_atom_of_its_element": {"Fe 3d": 0.67, "Ni 3d": 0.44, "Zn 3d": 0.013}}, "structure": {"cell": {"a": 2.594, "b": 3.338, "c": 5.298}, "sites": [["Fe", "1a", 0, 0, 0], ["Ni", "2t", 0.5, 0.5, 0.2444], ["Zn", "1c", 0, 0, 0.5]], "relaxed_in": "r²SCAN", "starting_structure": "a calculated one from the Alexandria database"}, "ground_state": {"method": "r²SCAN", "program": "our DFT code", "energy_above_hull_meV_per_atom": 34, "magnetic_order": "ferromagnetic", "kind_of_order_is_decided_in_this_method": false}, "notes_on_the_results": {"notes": ["Within 1.5 eV of the Fermi level the density of states, per eV and atom and averaged over about 0.1 eV, is highest (2.54) at −1.40 eV. Within 1.5 eV of the Fermi level it is lowest (0.41) at −0.65 eV.", "The remaining notes are on the crystal's structure and ground state.", "Another structure of this formula, one from Alexandria in space group P4/mmm, lies 7 meV per atom below the crystal.", "The magnetic order is undecided, since the lowest states are too close to rank with confidence."]}, "run_times": {"this_property": ["Our DFT code, r²SCAN single point with density of states (4 atoms, 1,078 k-points, 6,500-point k-mesh for the density of states, spin-polarised): 37 s on 16 vCPUs (Intel Xeon)."]}}